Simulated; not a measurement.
{"formula": "Cs2PIBr6", "space_group": "Fm-3m", "property": "relaxed structure and formation energy", "method": {"name": "r²SCAN+rVV10", "program": "dft"}, "notes": ["The values with spin–orbit coupling rest on a further run, with no atom moved. All the others leave it out.", "The hull is built from a list of measured and predicted phases of these elements, in the same method. Most of those were relaxed by a learned potential and then loosely by DFT, which in a few left the potential's cell as it was.", "Our list of phases has no other structure of this formula, so none was compared."], "caution": "Some of these results are doubtful; see the notes after them.", "values": {"formation_energy_eV_per_atom": -0.955, "energy_above_hull_meV_per_atom": 86, "cohesive_energy_eV_per_atom": 2.5, "band_gap_eV": 0.0, "states_at_fermi_level_per_eV_per_atom": 0.1, "unenhanced_sommerfeld_coefficient_mJ_per_K2_per_mol_of_atoms": 0.24, "density_g_per_cm3": 4.16, "volume_Å3_per_atom": 36.05, "magnetic_order": "none", "formation_energy_with_spin_orbit_eV_per_atom": -0.957, "band_gap_with_spin_orbit_eV": 0.0, "states_at_fermi_level_with_spin_orbit_per_eV_per_atom": 0.05, "dimensions_of_bonding": 3, "is_polar": false, "nearest_neighbours_Å": {"P–Br": 2.43, "I–Br": 3.21, "Cs–Br": 4.01}, "neighbours": {"Cs": "12 Br at 4.01 Å [CsBr₁₂ cuboctahedron]", "P": "6 Br at 2.43 Å", "I": "6 Br at 3.21 Å [IBr₆ octahedron]", "Br": "1 P at 2.43 Å, 1 I at 3.21 Å (P–Br–I 180°) and 4 Cs at 4.01 Å"}, "lowest_mixture_of_other_formulas": [{"formula": "Cs3P2Br9", "space_group": "P-3m1", "share_of_atoms": 0.467, "formation_energy_eV_per_atom": -1.142, "structure_is_by_analogy": true}, {"formula": "CsIBr2", "space_group": "Pnma", "share_of_atoms": 0.4, "formation_energy_eV_per_atom": -1.137, "structure_is_from": "our own calculations"}, {"formula": "PBr3", "space_group": "Pnma", "share_of_atoms": 0.133, "formation_energy_eV_per_atom": -0.396, "structure_is_from": "the Materials Project"}], "energy_above_that_mixture_meV_per_atom": 86}, "structure": {"cell": {"a": 11.298}, "sites": [["Cs", "8c", 0.25, 0.25, 0.25], ["P", "4a", 0, 0, 0], ["I", "4b", 0.5, 0.5, 0.5], ["Br", "24e", 0.2155, 0, 0]], "relaxed_in": "r²SCAN+rVV10", "before_relaxation": {"source": "a calculated one from the Alexandria database", "space_group": "I4/mmm", "cell": {"a": 7.985, "c": 12.033}, "sites": [["Cs", "4d", 0, 0.5, 0.25], ["P", "2a", 0, 0, 0], ["I", "2b", 0, 0, 0.5], ["Br", "4e", 0, 0, 0.208], ["Br", "8h", 0.2196, 0.2196, 0]]}}, "notes_on_the_results": {"notes": ["DFT reaches this structure both by itself and after a learned potential has taken the relaxation's first steps. No distortion of lower symmetry was looked for, except any that an order of spins or orbitals brings, so the crystal may be unstable against one.", "The states at the Fermi level are averaged over about 0.1 eV. Its bands overlap so little that this average may be what gives it most of them, so they and the Sommerfeld coefficient are only rough.", "The crystal's relaxation began in space group I4/mmm with 10 atoms in the primitive cell, and ended within 0.03 Å of the higher symmetry of space group Fm-3m.", "The formation energy is relative to bcc Cs, black P (measured enthalpies usually start from red P or else from white P, which lies higher), solid I₂ and solid Br₂.", "No moments survive from a start with parallel spins.", "It has no gap, as the valence and conduction bands overlap, by at least 0.14 eV.", "With spin–orbit coupling it has no gap, as the valence and conduction bands overlap by at least 0.27 eV. Without it there is none, as they overlap by at least 0.14 eV. The two overlaps come from different k-points, so a change in them needn't all be the coupling's.", "Its bands, in r²SCAN+rVV10, touch or overlap only slightly, and that functional can close a real gap."], "on_the_method": {"known_error": "On compounds with a large volume per atom in our tests, it missed measured formation enthalpies by 0.06 eV per atom and volumes by 1.7% on average. Its competing phases and elements may have used any of our builds. Put on one zero, their energies agreed within 0.13 meV per atom in nine of ten, but about one magnetic run in fifty ended in another state."}}, "run_times": {"relaxation_and_ground_state": ["The learned potential PET-MAD, first guess at the structure, which DFT may not use (10 atoms): 10 s on 4 vCPUs (AMD EPYC).", "r²SCAN+rVV10 single point, 4 runs (10 atoms): from 10 s (4×4×4 k-mesh, light settings) to 19 s (3×3×3 k-mesh, spin-polarised) on 4 vCPUs (Intel Xeon), summing to 56 s.", "r²SCAN+rVV10 relaxation, 4 runs (10 atoms): from 8 s (75 k-points, 3 steps) to 22 s (7×7×7 k-mesh, 2 steps) on 16 vCPUs (Intel Xeon), summing to 56 s.", "r²SCAN+rVV10 single point with band energies, 2 runs (10 atoms, 5×5×5 k-mesh): 7 s (bands at 48 k-points) and 7 s (bands at 97 k-points) on 16 vCPUs (Intel Xeon).", "r²SCAN+rVV10 single point with band energies (10 atoms, 5×5×5 k-mesh, bands at 17 k-points): 12 s on 4 vCPUs (Intel Xeon).", "r²SCAN+rVV10 single point with density of states (10 atoms, 4×4×4 k-mesh, 8×8×8 k-mesh for the density of states): 14 s on 4 vCPUs (Intel Xeon).", "r²SCAN+rVV10+SOC single point with density of states (10 atoms, 4×4×4 k-mesh, 8×8×8 k-mesh for the density of states): 14 s on 16 vCPUs (Intel Xeon).", "r²SCAN+rVV10+SOC single point with band energies (10 atoms, 4×4×4 k-mesh, bands at 8 k-points): 10 s on 16 vCPUs (Intel Xeon).", "Together these used 31 vCPU-minutes."]}}